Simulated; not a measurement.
{"material": "CrB₂ on SiGe(110)", "family": "metallic compounds on silicon and germanium", "design": {"semiconductor": "SiGe", "face": "(110)", "contact": "CrB2"}, "method": "Our DFT code. The contact is strained by up to 7% to fit the semiconductor's face, in up to eight orientations. For each, the learned potential PET-MAD searches where the two crystals end and how their outer atoms lie. Cells are ranked by its interface energy plus its energy for straining 1 nm of the contact. The lowest four, of those within 0.4 J/m² of the lowest, are relaxed in r²SCAN with PAW at 480 eV. Each alternates semiconductor and contact, with no vacuum and two interfaces, which are searched separately. Unless the face is polar, its barrier is the mean of the two. The electrostatic potential in the semiconductor's middle places the bulk's HSE06 band edges against r²SCAN's Fermi level, and the result is the mean over the cells. A cell's k-mesh is shifted to leave out the zone's centre and its other high-symmetry points, so that r²SCAN's narrow gap holds the Fermi level back less. VASP supplied the edges' small steps from the k-mesh to the true extrema, and the valence edge's rise by spin–orbit coupling.", "check_against_measurements": {"summary": "This method failed its comparison with measurements on such contacts. Against published barriers of 12 compound contacts on Si and Ge, half of them sputtered nitrides and most with one reading, it was 0.30 eV off (root mean square). The difference between two contacts was 0.36 eV off, which is worse than the 0.26 eV of predicting none, and had the right sign in only 7 of 18 pairs that differ by 0.2 eV or more. Three of the nitrides, including the worst miss, had an amorphous layer at the interface, which the calculation lacks, but it fails without them too. SiGe and interface energies are unchecked. So these values are this method's, and aren't known to be a real contact's.", "properties": {}}, "no_result": "2 of its 3 cells gave no result, as their electrons didn't reach self-consistency, their distances or energies were impossible, or their runs were lost.", "run_times": ["structure search with the learned potential PET-MAD, 8 runs (134 to 261 atoms): 452 to 1,786 s each on 16 vCPUs (AMD EPYC, Intel Xeon).", "a step, with no result: 2,921 s on 60 vCPUs (AMD EPYC).", "r²SCAN relaxation in our DFT code, 2 runs (134 to 206 atoms): 4,329 to 8,709 s each on 16 vCPUs (AMD EPYC).", "r²SCAN single point in our DFT code (206 atoms): 3,373 s on 60 vCPUs (Intel Xeon).", "a step, with no result: 19,206 s on 16 vCPUs (Intel Xeon)."]}